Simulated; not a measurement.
{"what": "The passage of one W atom through graphene with a six-atom hole (one ring) whose 6 rim atoms are replaced by N.", "series": ["Metals through graphene with a six-atom hole (one ring) whose 6 rim atoms are replaced by N (the metal changes)", "W through openings in graphene (the opening changes)"], "method": "Plane-wave PAW DFT in our DFT code, with a smooth cutoff about 510 eV, Gaussian smearing of 0.05 eV, a dipole correction and a search for lower electronic states at each minimum and top. Structures, and every value that names no other method, are from r²SCAN+rVV10 on a shifted 2×2 k-mesh, at its own lattice constant. The values of HSE06+rVV10, rev-vdW-DF2, RPBE are single points at those structures, and not their own minima or saddles. HSE06's rVV10 has our DFT code's own fitted damping. RPBE has no dispersion. Each value under energies includes the change that r²SCAN+rVV10 gave on a shifted 4×4 k-mesh. The periodic cell is neutral, with one guest, and the sheet free-standing, with no substrate, metal film or field. Energies are static, with no zero-point or thermal terms, and with collinear spin and no spin–orbit coupling.", "search": "The learned potential PET-MAD-S 1.6 proposed the structures: it dropped the atom on up to ten spots of each face (or of one, where they're alike) and put it at 16 random places in the sheet, all within 3.4 Å of the defect's middle. The minima and tops given here were then relaxed in r²SCAN+rVV10, with every atom free and the cell fixed, the tops by a climbing elastic band. The atom was also dropped into the widest channel in r²SCAN+rVV10 itself. The path is the lowest over all those hops, which may be joined through copies by symmetry. Hops that looked far lower than the highest weren't climbed. No path was tried on which the atom stays behind in place of one of the sheet's, so a lower route may exist.", "lab_check": "The barriers are unchecked, as we found no measured one for a metal's passage through a known opening. Against related measurements, mostly on supported sheets or bulk crystals, r²SCAN+rVV10 missed two of our marks. Taking a top under the free atom's energy plus 0.3 eV as passable, it gave 4 of 5 reported outcomes (3 of them inferred with DFT's help), but not the only one that was blocked, Au at bilayer silica. For K on graphene it gave a binding 46% (0.46 eV) stronger, and a height just over 7% lower, than those on graphite, against marks of 25% and 7%. It met our marks on 6 bond lengths in graphene's holes (1.2% off on average; 4 are EXAFS fits of N-doped carbon powders) and on adatoms' sites and magnetism (5 of 6 right, but not Co's site).", "known_errors": "The search can miss a lower path or minimum. A second one, with other random starts and twice the effort, moved 5 of 58 random cases' barriers by over 0.1 eV: one down by 0.4 eV (53%), and four up by 8 to 14%. Another learned potential led DFT to a barrier over 0.1 eV lower in 2 of 27 (by 4 to 5%), and to such a deeper minimum in 1 of 28 (by 7% of its binding). Cells about twice as large moved 10 barriers by 0.05 eV on average (1.5% of their mean, but 45% of the smallest), and their binding energies by up to 7%, though the cases that depend most on the k-mesh weren't among them. In 4 cases VASP, on the same structures, differed by up to 0.02 eV in the barrier (at most 8%) and up to 0.13 eV in the binding energy (29% of that one).", "definitions": "A minimum counts if the guest has pulled none of the sheet's atoms from its place and lies within 4.2 Å of the defect's axis, or else only where no other was found. A landing is the lowest such one that an atom dropped from that side relaxed into, which can lie within the sheet, or at which the proposed paths stopped at over 0.5 Å from the middle on that side, if the way from there has the same top. A barrier is the path's top over that landing, so it leaves out the energy to get away again afterwards. The binding energy is the free atom's and the empty sheet's, less that of the deepest minimum that counts, which needn't lie on the path. A height is over the sheet's middle plane, as that lies about the atom. The solid metal is bcc W.", "empty_sheet": {"cell": "C60N6", "unstrained_lattice_constant_A": 2.455, "faces_are_alike": true, "widest_straight_channel_radius_to_the_nuclei_A": 2.84, "buckling_A": 0.01, "cell_moment_muB": {"r²SCAN+rVV10": 0.0, "HSE06+rVV10": 0.0, "rev-vdW-DF2": 0.0, "RPBE": 0.0}, "work_function_of_the_upper_face_eV": 4.77, "about": "This is the lowest form that was found from starts near the plain cut. One whose atoms have hopped to other sites could be lower.", "largest_move_as_the_opening_relaxed_A": 0.07}, "free_atom_moment_muB": {"r²SCAN+rVV10": 6.0, "HSE06+rVV10": 6.0, "rev-vdW-DF2": 6.0, "RPBE": 6.0}, "outcome": "From above the atom relaxes as far as it does from below, so no barrier was found on the way in. What holds it back is the depth of its minimum. In r²SCAN+rVV10 the opening holds the atom 5.2 eV more tightly than the perfect sheet does, so getting away costs more than passing.", "energies": {"barrier_from_above_eV": {"r²SCAN+rVV10": 0.0}, "binding_energy_eV": {"r²SCAN+rVV10": 5.82, "HSE06+rVV10": 5.62, "rev-vdW-DF2": 6.03, "RPBE": 5.09}, "deepest_minimum_over_the_solid_metal_eV": {"r²SCAN+rVV10": 2.54}, "deepest_minimum_over_an_adatom_on_the_perfect_sheet_eV": {"r²SCAN+rVV10": -5.22, "HSE06+rVV10": -5.06, "rev-vdW-DF2": -5.36, "RPBE": -5.04}}, "agreement": {"binding_energy": "The 4 functionals span 0.94 eV (16% of r²SCAN+rVV10's value), and agree on the sign."}, "landing_from_above": {"height_A": 0.0, "nearest_neighbours_A": {"N": [2.08, 2.08]}, "guest_hirshfeld_moment_muB": 3.34, "guest_bader_charge_e": 1.39, "largest_move_of_a_sheet_atom_A": 0.07, "cell_moment_muB": {"r²SCAN+rVV10": 2.2, "HSE06+rVV10": 2.0, "rev-vdW-DF2": 2.16, "RPBE": 2.23}, "about_the_moments": "On the finer k-mesh r²SCAN+rVV10 gives the cell 2.45 μB, so these moments, and the splitting of any levels, come partly from the coarser one.", "work_function_of_the_upper_face_eV": 4.04}, "structures": {"about": "Cartesian positions in Å, from r²SCAN+rVV10, of the guest and of 24 of the sheet's atoms about its way.", "cell": [[14.728, 0.0, 0.0], [-7.364, 12.755, 0.0], [0.0, 0.0, 14.0]], "empty": ["C -1.16 3.50 0.00", "N 0.00 2.84 0.00", "C 2.45 -2.76 0.00", "C 3.66 -3.53 0.00", "N 2.46 -1.42 0.00", "N 2.46 1.42 -0.01", "C 3.62 0.74 -0.01", "C 1.16 3.50 -0.01", "C 2.45 2.76 -0.01", "C 3.62 -0.74 -0.01", "C -3.67 -3.53 0.00", "C -4.89 -1.41 0.00", "C -4.89 1.41 0.00", "C -3.62 0.74 0.01", "C -1.22 -4.94 0.01", "C -2.45 -2.76 0.01", "C -1.16 -3.50 0.01", "C -3.62 -0.74 0.01", "N -2.46 -1.42 0.01", "N -2.46 1.42 0.00", "C -2.45 2.76 0.00", "C 1.22 -4.94 0.00", "N 0.00 -2.84 0.00", "C 1.16 -3.50 0.00"], "landing_from_above": ["W -0.44 -0.73 0.00", "C -1.16 3.50 0.00", "N 0.01 2.83 0.00", "C 2.42 -2.76 -0.01", "C 3.65 -3.52 -0.01", "N 2.40 -1.39 0.00", "N 2.45 1.42 0.01", "C 3.61 0.74 0.01", "C 1.17 3.50 0.00", "C 2.45 2.76 0.01", "C 3.59 -0.72 0.00", "C -3.67 -3.54 -0.02", "C -4.87 -1.41 -0.01", "C -4.87 1.40 0.02", "C -3.60 0.72 0.01", "C -1.23 -4.95 0.00", "C -2.45 -2.82 -0.01", "C -1.22 -3.53 0.00", "C -3.61 -0.72 0.00", "N -2.39 -1.42 0.00", "N -2.41 1.38 0.01", "C -2.42 2.75 0.01", "C 1.21 -4.92 0.00", "N -0.04 -2.78 0.00", "C 1.18 -3.48 0.00"]}, "run_times": ["relaxation with r²SCAN+rVV10 in our DFT code (2 atoms): 4 s on 8 vCPUs (AMD EPYC).", "starting structures, relaxed by the learned potential PET-MAD-S 1.6 (66 atoms): 56 s on 4 vCPUs (AMD EPYC).", "r²SCAN+rVV10 relaxations in our DFT code, with searches for lower electronic states, 8 runs (66 to 67 atoms): 69 to 1,273 s each on 16 vCPUs (AMD EPYC, Intel Xeon).", "a search for resting places and paths, by the learned potential PET-MAD-S 1.6 (67 atoms): 134 s on 8 vCPUs (AMD EPYC).", "single points in our DFT code, with searches for lower electronic states, by r²SCAN+rVV10, rev-vdW-DF2, RPBE, 3 runs (1 to 67 atoms): 49 to 307 s each on 16 vCPUs (AMD EPYC).", "HSE06+rVV10 single point in our DFT code, started from r²SCAN+rVV10's, with searches for lower electronic states, 3 runs (1 to 67 atoms): 19 to 32 s each on one H200.", "r²SCAN+rVV10 relaxation of the solid metal in our DFT code (1 atoms): 9 s on 8 vCPUs (AMD EPYC)."]}